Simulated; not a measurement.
{"formula": "La2GeO4(CO3)", "space_group": "P-1", "property": "band gap", "method": {"name": "HSE06, without phonons or spin–orbit coupling, but for the values that name the coupling", "program": "dft"}, "values": {"band_gap_eV": 6.18, "gap_type": "direct", "valence_top_at": "Γ", "conduction_bottom_at": "Γ", "least_direct_gap_eV": 6.18, "band_gap_with_spin_orbit_eV": 6.17}, "structure": {"cell": {"a": 6.822, "b": 6.882, "c": 7.107, "alpha": 94.92, "beta": 117.62, "gamma": 90.9}, "sites": [["La", "2i", 0.2105, 0.3665, 0.2922], ["La", "2i", 0.2482, 0.1002, 0.7917], ["Ge", "2i", 0.255, 0.8537, 0.273], ["C", "2i", 0.3225, 0.5961, 0.7697], ["O", "2i", 0.0046, 0.719, 0.0929], ["O", "2i", 0.1589, 0.0323, 0.4018], ["O", "2i", 0.1871, 0.7268, 0.7593], ["O", "2i", 0.2394, 0.4258, 0.665], ["O", "2i", 0.3815, 0.9802, 0.1516], ["O", "2i", 0.4113, 0.6836, 0.4388], ["O", "2i", 0.468, 0.3691, 0.1211]], "relaxed_in": "r²SCAN", "starting_structure": "a guess, made by putting other elements into another crystal's structure, and relaxing or resizing it with learned potentials"}, "ground_state": {"method": "r²SCAN", "program": "dft", "energy_above_hull_meV_per_atom": 0, "band_gap_eV": 4.84, "magnetic_order": "none"}, "notes_on_the_results": {"notes": ["The gap with spin–orbit coupling is HSE06's, less the 0.01 eV that the coupling takes from the gap in r²SCAN on this structure."], "on_the_method": {"known_error": "In our tests on 19 crystals other than halides to which it gave over 6 eV, HSE06 missed the measured gap, mostly an edge of absorption, by 0.65 eV on average, and was usually too narrow."}}, "run_times": {"this_property": ["HSE06 single point with band energies (22 atoms, 3×3×3 k-mesh, bands at 7 k-points): 30 s on 16 vCPUs (AMD EPYC).", "r²SCAN+SOC single point with band energies (22 atoms, 36 k-points, with a search for the band edges over many further k-points): 25 s on 16 vCPUs (AMD EPYC).", "Together these used 15 vCPU-minutes.", "Of these, the runs added for a study of the band edges with spin–orbit coupling (methods run: r²SCAN+SOC) used 6.7 vCPU-minutes.", "A calculation may also rest on runs that weren't added for it."]}}